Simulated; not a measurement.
{"formula": "Fe2TaGe", "space_group": "Fm-3m", "property": "magnetic moments under pressure", "method": {"name": "r²SCAN, from cells of slightly less and more volume with the shape and atoms relaxed, at 0 K", "program": "dft", "known_error": "In our tests of r²SCAN on three strongly magnetic metals, the net moment's fall with pressure was within 12% of the measured one in two of them, but three times too small in YFe₂, and in 29 crystals whose d ln m/d ln V was 1 or more, another meta-GGA found no magnetic order in half, and typically differed by a factor of two in the rest."}, "notes": ["The values leave out spin–orbit coupling.", "The remaining notes are on the crystal's structure and ground state.", "r²SCAN puts the magnetic metals Cr, Fe and Co too low in energy beside many of their compounds, so one that has been made can seem unstable, most of all where that element is among its competing phases.", "r²SCAN can give a metal moments that are too large, or that the real one lacks, and can choose the wrong order."], "caution": "The crystal's structure or ground state is in some doubt; see the notes after the results.", "structure": {"cell": {"a": 5.929}, "sites": [["Fe", "8c", 0.25, 0.25, 0.25], ["Ta", "4a", 0, 0, 0], ["Ge", "4b", 0.5, 0.5, 0.5]], "relaxed_in": "r²SCAN", "starting_structure": "a calculated one from the Open Quantum Materials Database"}, "values": {"log_moment_slope_with_log_volume": 2.59, "hydrostatic_bulk_modulus_GPa": 192}, "ground_state": {"method": "r²SCAN", "program": "dft", "energy_above_hull_meV_per_atom": 108, "magnetic_order": "antiferromagnetic"}, "notes_on_the_results": {"notes": ["With 2% less and more volume (steps of 0.02 in ln V), and the shape and atoms relaxed, in the same magnetic order, the pressure changes by +4.06 and −3.64 GPa, which is a bulk modulus of 192 GPa.", "The integral of the spin density's size, which is 0.90 μB per atom, changes by −5.13% when squeezed and by +5.24% when stretched, so d ln m/d ln V is 2.59.", "The remaining notes are on the crystal's structure and ground state.", "In its magnetic order, a distortion strains the crystal by up to 2.7%, which is averaged out in the structure that is given."]}, "run_times": {"this_property": ["r²SCAN relaxation in a fixed cell, 5 runs (8 atoms, 768 k-points, spin-polarised, 1 step): 12 to 17 s each on 16 vCPUs (AMD EPYC), summing to 71 s."]}}